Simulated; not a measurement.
{"formula": "BaTbMn2O5", "space_group": "P4/nmm", "property": "plasma frequency and Fermi velocity", "method": {"name": "r²SCAN+U (U = 1.7 eV on Mn)", "program": "Our DFT code and BoltzTraP2 26.3.1", "known_error": "In our tests on 28 metals, its plasma frequencies missed the measured ones by 13% in the median and were mostly too high, most of all in the magnets Fe and FeSn, at 1.7 and 2.6 times the measured."}, "notes": ["BoltzTraP2 interpolated the bands from 224 irreducible k-points. The sums over the Fermi surface are at 300 K, without spin–orbit coupling. The plasma frequency is Drude's, unscreened. All electrons are taken to have one mean free path λ, which isn't calculated. Correlations that make electrons heavier are left out.", "These figures depend on the U, and this method can leave a real Mott insulator metallic.", "These are the figures of the magnetic order that is given, and can change much with that order.", "The remaining notes are on the crystal's structure and ground state.", "Tb is calculated as trivalent, with its 4f electrons held in the core, so their moment and levels are left out. Its PAW file is pslibrary's, regenerated with an added f projector that was set by agreement with VASP.", "r²SCAN+U can choose the wrong magnetic order, or give one to a crystal that really has none."], "caution": "Some of these results are doubtful; see the notes after them.", "structure": {"origin_choice": 2, "cell": {"a": 5.571, "c": 7.615}, "sites": [["Ba", "2a", 0.75, 0.25, 0], ["Tb", "2b", 0.75, 0.25, 0.5], ["Mn", "2c", 0.25, 0.25, 0.2602], ["Mn", "2c", 0.25, 0.25, 0.7259], ["O", "2c", 0.25, 0.25, 0.9953], ["O", "8j", 0.0063, 0.0063, 0.685]], "relaxed_in": "r²SCAN+U (U = 1.7 eV on Mn)", "starting_structure": "a calculated one from the Materials Project"}, "values": {"plasma_frequency_eV": 1.02, "rms_fermi_velocity_1e5_m_per_s": 2.59, "resistivity_times_mean_free_path_1e-16_ohm_m2": 128, "lowest_plasma_frequency_eV": 0.06, "highest_plasma_frequency_eV": 1.25, "resistivity_times_mean_free_path_along_best_axis_1e-16_ohm_m2": 85.4, "resistivity_times_mean_free_path_along_worst_axis_1e-16_ohm_m2": null}, "ground_state": {"method": "r²SCAN+U", "program": "our DFT code", "energy_above_hull_meV_per_atom": 0, "magnetic_order_without_4f_moments": "antiferromagnetic", "kind_of_order_is_decided_in_this_method": false}, "notes_on_the_results": {"notes": ["The plasma frequency is 1.25 eV in the ab plane and 0.06 along c, with a root mean square of 1.02. On their own k-mesh, these sums have 0.078 states per eV and atom at the Fermi level.", "The resistivity times λ is 85.4 × 10⁻¹⁶ Ω m² in the ab plane and 34000 along c, with a harmonic mean of 128. A product of over 999 isn't given as a value, since it is only rough, and the k-mesh's noise can make it far too low.", "A plasma frequency under 0.2 eV may be mostly the k-mesh's noise.", "In this method it has few carriers, whose number rests on a slight overlap of the bands, so these figures are only rough.", "The remaining notes are on the crystal's structure and ground state.", "The Mn ions lie on a symmetry axis and, by a rough count from the net moment, may have their d level partly filled, and no run started from a Jahn–Teller distortion that alternates from ion to ion. So r²SCAN+U could have missed a gap that needs such a distortion, or an order of the orbitals or charges.", "The crystal comes out as a metal with its U, which suits insulators: a U favours moments, and an order of charges or orbitals that would open a gap can be missed."]}, "run_times": {"this_property": ["Our DFT code, r²SCAN+U single point with band energies, 5 runs (18 atoms, 392 k-points, spin-polarised): from 35 s (bands at 40 k-points) to 87 s (bands at 320 k-points) on 16 vCPUs (AMD EPYC), summing to 5.3 min.", "BoltzTraP2, band interpolation and Boltzmann transport, 3 runs (18 atoms, 4 bands): from 2 s (100 irreducible k-points) to 3 s (224 irreducible k-points) on 4 vCPUs (AMD EPYC), summing to 8 s.", "Together these used 86 vCPU-minutes."]}}